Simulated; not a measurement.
{"formula": "HgCr2Se4", "space_group": "Fd-3m", "property": "electric field gradients and quadrupole couplings", "method": {"name": "r²SCAN", "program": "dft", "known_error": "In our tests on 74 crystals, none a known magnet or with a U, 83 quadrupole couplings lay typically 10% from the measured ones, but small ones can be far off, and in four salts with nearly degenerate d orbitals Fe's Mössbauer splittings were mostly 1.6 to 3 times too large."}, "notes": ["The gradients are for atoms at rest. Vzz is the tensor's principal value of largest size. A coupling is the size of eQVzz/h, for the isotope's tabulated quadrupole moment Q (Stone, IAEA, INDC(NDS)-0833, 2021).", "Spin–orbit coupling is left out, which can move the gradients at and beside Hg. In our tests it moved some heavy elements' by next to nothing, and Bi's in Bi₂Se₃ by over half.", "The gradients are those of the magnetic state, whose order, uneven filling of the orbitals or slight distortion can give a site a gradient or an asymmetry that the structure's symmetry forbids. Where it makes a site's atoms differ, the largest is given. An NQR line leaves out the hyperfine field of that order, which would split it.", "The remaining notes are on the crystal's structure and ground state.", "r²SCAN can give a metal moments that are too large, or that the real one lacks, and can choose the wrong order."], "caution": "Some of these results are doubtful; see the notes after them.", "values": {"sites": {"Hg": {"Vzz_1e21_V_per_m2": 0.0}, "Cr": {"Vzz_1e21_V_per_m2": -1.2, "asymmetry": 0.0, "Vzz_axis": "along ⟨111⟩", "isotope": "53Cr", "quadrupole_coupling_size_MHz": 4.34, "highest_NQR_line_MHz": 2.17}, "Se": {"Vzz_1e21_V_per_m2": 11.1, "asymmetry": 0.0}}}, "structure": {"origin_choice": 2, "cell": {"a": 10.828}, "sites": [["Hg", "8a", 0.125, 0.125, 0.125], ["Cr", "16d", 0.5, 0.5, 0.5], ["Se", "32e", 0.2654, 0.2654, 0.2654]], "relaxed_in": "r²SCAN", "starting_structure": "a calculated one from the Materials Project"}, "ground_state": {"method": "r²SCAN", "program": "dft", "energy_above_hull_meV_per_atom": 0, "magnetic_order": "ferromagnetic"}, "notes_on_the_results": {"notes": ["Among the atoms of Cr, Vzz lies along 4 different directions.", "By Löwdin's projections, Cr's d orbitals hold 4.69 electrons, and dxy + dx²−y² − (dxz + dyz)/2 − dz² is −0.02, with z along the axis of Vzz. These counts move charge from anions to cations, so they compare only between sites with like neighbours, and to about 0.03 electron. A positive imbalance makes Vzz more positive, but uneven p orbitals, which aren't counted, often outweigh it.", "At Se, a coarser mesh of k-points may change the gradient by up to a quarter, or by 0.04 × 10²¹ V/m² where it is small.", "The remaining notes are on the crystal's structure and ground state.", "The gap depends on the magnetic order: on the k-points of the final runs in r²SCAN, an order with opposed spins at +17.2 meV per Cr has a gap of about 0.7 eV, where the given order has none.", "The ground state's bands, in r²SCAN, touch or overlap only slightly, and that functional can close a real gap."]}, "run_times": {"this_property": ["r²SCAN single point with electric field gradients, 2 runs (14 atoms, spin-polarised): 18 s (7×7×7 k-mesh) and 26 s (9×9×9 k-mesh) on 16 vCPUs (AMD EPYC).", "r²SCAN single point (14 atoms, 8×8×8 k-mesh, spin-polarised): 40 s on 16 vCPUs (AMD EPYC).", "Together these used 22 vCPU-minutes."]}}